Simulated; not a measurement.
{"formula": "SrSeO3", "space_group": "P2_1/m", "property": "Seebeck coefficient against doping and temperature", "of": {"carriers": "holes"}, "method": {"name": "Boltzmann equation at a constant relaxation time, on r²SCAN's bands with spin–orbit coupling", "program": "The DFT code and BoltzTraP2 26.3.1"}, "notes": ["BoltzTraP2 interpolated the bands from 280 k-points that symmetry leaves distinct, and misses further points near the edges by about 1 meV.", "Each mass is that of one parabolic band with as many holes and the same conductivity or Seebeck coefficient.", "The values without an axis are for grains of all orientations side by side. In so low a symmetry the axes are the conductivity's principal ones, which are found anew at each doping and temperature.", "While one sign of carrier conducts, the coefficient depends on how the relaxation time changes with energy, and not on its length. The second set of values has scattering in proportion to the density of states, which in doped crystals missed measurements by more, nearly always falling short, and sometimes had the wrong sign.", "Doping only moves the Fermi level in the static crystal's bands, which is crude at 10²¹ per cm³. Phonon drag and polarons are left out, and whether the crystal can be so doped or so heated isn't calculated.", "The remaining notes are on the crystal's structure and ground state.", "The gap in r²SCAN is typically 20 to 30% too narrow, by our tests."], "caution": "Some of these results are doubtful; see the notes after them.", "values": {"net_doping_per_cm3": [1e+18, 1e+19, 1e+20, 1e+21], "seebeck_coefficient_microvolt_per_K": {"300 K": [672, 474, 279, 106], "600 K": [752, 554, 356, 166], "900 K": [792, 593, 395, 200]}, "seebeck_coefficient_with_scattering_by_density_of_states_microvolt_per_K": {"300 K": [622, 424, 232, 69], "600 K": [713, 514, 318, 137], "900 K": [762, 563, 366, 176]}, "seebeck_coefficient_by_axis_microvolt_per_K": {"best conducting": {"300 K": [678, 480, 285, 113], "600 K": [759, 560, 363, 171], "900 K": [794, 596, 398, 201]}, "second": {"300 K": [650, 452, 254, 61], "600 K": [700, 502, 303, 190], "900 K": [820, 622, 424, 230]}, "third": {"300 K": [676, 478, 283, 118], "600 K": [772, 574, 377, 101], "900 K": [731, 533, 334, 134]}}, "conductivity_over_relaxation_time_1e18_per_ohm_m_s": {"300 K": [0.012, 0.12, 1.2, 10], "600 K": [0.01, 0.1, 0.99, 9.1], "900 K": [0.0087, 0.087, 0.86, 8.1]}, "conductivity_over_relaxation_time_by_axis_1e18_per_ohm_m_s": {"best conducting": {"300 K": [0.024, 0.24, 2.4, 22], "600 K": [0.021, 0.21, 2.1, 20], "900 K": [0.019, 0.19, 1.9, 18]}, "second": {"300 K": [0.0071, 0.071, 0.69, 4.9], "600 K": [0.0044, 0.044, 0.43, 4.1], "900 K": [0.0041, 0.041, 0.41, 4.1]}, "third": {"300 K": [0.0046, 0.046, 0.45, 4.1], "600 K": [0.0042, 0.042, 0.42, 3.2], "900 K": [0.0029, 0.029, 0.29, 2.2]}}, "fermi_level_below_the_valence_band_top_eV": {"300 K": [-0.14, -0.08, -0.02, 0.07], "600 K": [-0.34, -0.22, -0.1, 0.05], "900 K": [-0.55, -0.37, -0.19, 0.01]}, "conductivity_mass_in_electron_masses": {"300 K": [2.4, 2.4, 2.4, 2.7], "600 K": [2.8, 2.8, 2.8, 3.1], "900 K": [3.3, 3.3, 3.3, 3.5]}, "seebeck_mass_in_electron_masses": {"300 K": [4.0, 4.0, 4.0, 3.8], "600 K": [3.7, 3.7, 3.7, 3.5], "900 K": [3.4, 3.4, 3.3, 3.2]}, "highest_power_factor_over_relaxation_time_1e10_W_per_m_K2_s": {"300 K": 13, "600 K": 25, "900 K": 32}, "doping_at_that_power_factor_per_cm3": {"300 K": 5e+20, "600 K": 9e+20, "900 K": 1e+21}, "seebeck_coefficient_at_that_power_factor_microvolt_per_K": {"300 K": 157, "600 K": 172, "900 K": 200}, "gap_of_these_bands_eV": 4.23}, "structure": {"cell": {"a": 4.469, "b": 5.476, "c": 6.55, "beta": 107.23}, "sites": [["Sr", "2e", 0.1563, 0.25, 0.2997], ["Se", "2e", 0.4326, 0.25, 0.8422], ["O", "2e", 0.8275, 0.25, 0.8899], ["O", "4f", 0.3222, 0.0103, 0.6708]], "relaxed_in": "r²SCAN", "starting_structure": "a measured one from the Crystallography Open Database"}, "ground_state": {"method": "r²SCAN", "program": "dft", "energy_above_hull_meV_per_atom": 0, "magnetic_order": "none"}, "notes_on_the_results": {"notes": ["The bands have a gap of 4.23 eV, against a gap of 4.23 eV without spin–orbit coupling.", "Within 0.3 eV of their top, the valence bands have maxima at a point near k = (0.5, 0.28, −0.5) (2 valleys). Here k is in the reciprocal axes of the conventional cell. Valleys with a barrier of under 15 meV between them count as one.", "The highest power factor is sought among the dopings of 10¹⁷ to 10²¹ per cm³ that give the coefficient the carriers' own sign, and leave the Fermi level within 0.5 eV of the gap. At 900 K it is still rising at one of those limits."], "on_the_method": {"known_error": "In our only tests with gaps over 1 eV in r²SCAN, on three oxides and TiCoSb, whose gaps reach 2.2 eV, it fell short of all 14 measured coefficients, typically by a third."}}, "run_times": {"this_property": ["r²SCAN+SOC single point with band energies, 3 runs (10 atoms, 60 k-points): from 11 s (bands at 5 k-points) to 29 s (bands at 219 k-points) on 16 vCPUs (AMD EPYC), summing to 58 s.", "BoltzTraP2, band interpolation and Boltzmann transport (10 atoms, 8 bands, 280 irreducible k-points): 9 s on 4 vCPUs (AMD EPYC).", "BoltzTraP2, band interpolation and search for valleys (10 atoms, 8 bands, 280 irreducible k-points): 4 s on 4 vCPUs (AMD EPYC).", "Together these used 16 vCPU-minutes."]}}